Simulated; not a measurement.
{"material": "Sb(0001) on V-ended VB₂(0001) (aluminium diboride structure)", "family": "metal films on borides", "design": {"metal": "Sb(0001)", "substrate": "VB2(0001):V"}, "interface": "Sb(0001) on V-ended VB₂(0001) (aluminium diboride structure)", "metal_structure": "α-arsenic", "model": "A clean film on a clean face, at 0 K. It is strained to a common cell with at least six of its atoms to a layer, and never to a smaller one or a multiple of that, even where the two lattices match, so it usually meets the face at many different sites. The work of adhesion is the work to part them, or twice the metal's surface energy if that is less. The contact angle follows from it by the Young–Dupré equation.", "method": "r²SCAN+rVV10 with PAW at 450 eV, in the DFT code. The learned potential PET-MAD searched for the face's reconstruction and the film's placing, and DFT relaxed the lowest that it found, with the ceramic's lower half held and the film's outer layers rigid. There is no dipole correction. Each material's crystal and surface energy, and an insulator's band edges, were calculated once beforehand, and aren't among this design's timed runs.", "check_against_measurements": {"summary": "The work of adhesion was compared with published wetting, mostly read at second hand (Samsonov 1973, Passerone 2006 and 2007, and others). Nearly all is of liquid drops, whose works were divided by 0.78, the median ratio of the liquids' measured tensions to the calculated surface energies. On 18 pairs, changes were 1.21 J/m² off, against 1.36 for predicting none. All 18 were calculated to wet fully, though 13 were measured at over 90°, perhaps on oxidised faces. Each value is then twice the metal's surface energy, whatever the substrate. With one disputed pair, Cu on TiB₂, the method is no better than predicting no change. The height is unchecked. Those pairs are all on TiB₂, ZrB₂ and HfB₂, so the other borides are unchecked, as are films of Sb, Bi and compounds.", "properties": {"work of adhesion": {"bar": "missed, with an error in a change of 1.21 J/m² where at most 0.45 was allowed, and 55% of signs right where 80% were needed", "least_change_taken_as_resolved": "1.3 J/m²"}}}, "caution": "Some of these results are doubtful; see the notes after them.", "work_of_adhesion_J_per_m2": 0.6, "work_to_part_J_per_m2": 2.74, "work_to_part_before_sides_relax_J_per_m2": 3.36, "work_to_part_by_PET_MAD_J_per_m2": 2.62, "contact_angle_degrees": 0, "metal_surface_energy_J_per_m2": 0.3, "ceramic_surface_energy_mean_of_both_faces_J_per_m2": 3.79, "first_layer_above_highest_ceramic_atom_angstrom": 2.12, "first_layer_to_nearest_ceramic_atom": {"Sb–B": {"least_angstrom": 3.54, "mean_angstrom": 3.6}, "Sb–V": {"least_angstrom": 2.59, "mean_angstrom": 2.64}}, "in_the_top_angstrom_of_a_cell_of_the_bare_face": "1 V", "area_angstrom2": 115.6, "film_principal_strains": [0.0676, -0.0461], "angle_as_laid_between_film_shortest_in_plane_bond_and_face_shortest_repeat_degrees": 9.8, "k_mesh": [3, 2, 1], "crystals": ["Sb is indexed in R-3m, with a = 4.328 Å, c = 11.344 Å, as DFT relaxed it. It started from the Crystallography Open Database's entry 9009655, which PET-MAD relaxed first."], "structure_relaxed_by_PET_MAD": {"cell_angstrom": [[-7.459, 2.584, 0.0], [-7.459, -12.919, 0.0], [0.0, 0.0, 29.886]], "elements": ["B", "B", "B", "B", "B", "B", "B", "B", "B", "B", "B", "B", "B", "B", "B", "B", "B", "B", "B", "B", "B", "B", "B", "B", "B", "B", "B", "B", "B", "B", "V", "V", "V", "V", "V", "V", "V", "V", "V", "V", "V", "V", "V", "V", "V", "B", "B", "B", "B", "B", "B", "B", "B", "B", "B", "B", "B", "B", "B", "B", "B", "B", "B", "B", "B", "B", "B", "B", "B", "B", "B", "B", "B", "B", "B", "V", "V", "V", "V", "V", "V", "V", "V", "V", "V", "V", "V", "V", "V", "V", "B", "B", "B", "B", "B", "B", "B", "B", "B", "B", "B", "B", "B", "B", "B", "B", "B", "B", "B", "B", "B", "B", "B", "B", "B", "B", "B", "B", "B", "B", "V", "V", "V", "V", "V", "V", "V", "V", "V", "V", "V", "V", "V", "V", "V", "Sb", "Sb", "Sb", "Sb", "Sb", "Sb", "Sb", "Sb", "Sb", "Sb", "Sb", "Sb", "Sb", "Sb", "Sb", "Sb", "Sb", "Sb", "Sb", "Sb", "Sb", "Sb", "Sb", "Sb", "Sb", "Sb", "Sb", "Sb", "Sb", "Sb", "Sb", "Sb", "Sb", "Sb", "Sb", "Sb", "Sb", "Sb", "Sb", "Sb", "Sb", "Sb"], "positions_angstrom": [[-11.934, -8.612, 5.5], [-8.95, -8.612, 5.5], [-10.442, -6.028, 5.5], [-5.967, -8.612, 5.5], [-7.458, -6.028, 5.5], [-8.95, -3.444, 5.5], [-4.475, -6.028, 5.5], [-5.967, -3.444, 5.5], [-7.458, -0.861, 5.5], [-2.983, -3.444, 5.5], [-4.475, -0.861, 5.5], [-5.967, 1.723, 5.5], [-1.492, -0.861, 5.5], [-10.442, -11.196, 5.5], [-7.458, -11.196, 5.5], [-10.442, -9.473, 5.5], [-7.458, -9.473, 5.5], [-8.95, -6.889, 5.5], [-11.934, -6.889, 5.5], [-5.967, -6.889, 5.5], [-7.458, -4.306, 5.5], [-10.442, -4.306, 5.5], [-4.475, -4.306, 5.5], [-5.967, -1.722, 5.5], [-8.95, -1.722, 5.5], [-2.983, -1.722, 5.5], [-4.475, 0.862, 5.5], [-7.458, 0.862, 5.5], [-8.95, -12.057, 5.5], [-13.425, -9.473, 5.5], [-11.934, -10.335, 7.028], [-8.95, -10.335, 7.028], [-10.442, -7.751, 7.028], [-5.967, -10.335, 7.028], [-7.459, -7.751, 7.028], [-8.95, -5.167, 7.028], [-4.475, -7.751, 7.028], [-5.967, -5.167, 7.028], [-7.459, -2.584, 7.028], [-2.984, -5.167, 7.028], [-4.475, -2.584, 7.028], [-5.967, 0.0, 7.028], [-1.492, -2.584, 7.028], [-2.984, 0.0, 7.028], [-7.459, -12.918, 7.028], [-11.934, -8.612, 8.507], [-8.95, -8.612, 8.507], [-10.442, -6.029, 8.507], [-5.967, -8.612, 8.507], [-7.459, -6.029, 8.507], [-8.95, -3.445, 8.507], [-4.475, -6.029, 8.507], [-5.967, -3.445, 8.507], [-7.459, -0.861, 8.507], [-2.983, -3.445, 8.507], [-4.475, -0.861, 8.507], [-5.967, 1.722, 8.507], [-1.492, -0.861, 8.507], [-10.442, -11.196, 8.507], [-7.459, -11.196, 8.507], [-10.442, -9.474, 8.507], [-7.459, -9.474, 8.507], [-8.95, -6.89, 8.507], [-11.934, -6.89, 8.507], [-5.967, -6.89, 8.507], [-7.459, -4.306, 8.507], [-10.442, -4.306, 8.507], [-4.475, -4.306, 8.507], [-5.967, -1.722, 8.507], [-8.95, -1.722, 8.507], [-2.983, -1.722, 8.507], [-4.475, 0.861, 8.507], [-7.459, 0.861, 8.507], [-8.95, -12.057, 8.507], [-13.425, -9.474, 8.507], [-11.929, -10.336, 9.995], [-8.952, -10.337, 9.996], [-10.445, -7.747, 10.002], [-5.966, -10.331, 9.996], [-7.458, -7.75, 9.999], [-8.953, -5.165, 10.01], [-4.475, -7.751, 10.018], [-5.967, -5.169, 10.005], [-7.457, -2.584, 10.006], [-2.982, -5.17, 10.006], [-4.474, -2.581, 10.004], [-5.961, -0.001, 10.001], [-1.491, -2.584, 9.996], [-2.983, 0.001, 10.01], [-0.001, -0.001, 9.99], [-11.936, -8.607, 11.528], [-8.956, -8.614, 11.513], [-10.447, -6.026, 11.585], [-5.971, -8.613, 11.569], [-7.463, -6.029, 11.543], [-8.949, -3.444, 11.576], [-4.476, -6.032, 11.575], [-5.967, -3.44, 11.539], [-7.451, -0.86, 11.523], [-2.981, -3.442, 11.536], [-4.469, -0.856, 11.574], [-5.956, 1.722, 11.521], [-1.49, -0.86, 11.548], [-10.438, -11.196, 11.559], [-7.462, -11.201, 11.511], [-10.441, -9.474, 11.536], [-7.464, -9.474, 11.527], [-8.959, -6.887, 11.548], [-11.938, -6.885, 11.562], [-5.969, -6.894, 11.56], [-7.459, -4.302, 11.562], [-10.444, -4.305, 11.572], [-4.476, -4.306, 11.547], [-5.961, -1.716, 11.559], [-8.945, -1.721, 11.548], [-2.98, -1.716, 11.548], [-4.466, 0.861, 11.547], [-7.454, 0.862, 11.523], [-8.952, -12.059, 11.539], [-13.424, -9.473, 11.519], [-11.94, -10.32, 12.889], [-8.923, -10.328, 12.909], [-10.439, -7.785, 12.919], [-5.993, -10.364, 12.89], [-7.502, -7.76, 12.907], [-8.941, -5.171, 12.934], [-4.477, -7.752, 12.977], [-5.979, -5.164, 12.921], [-7.439, -2.555, 12.943], [-2.982, -5.147, 12.918], [-4.462, -2.598, 12.916], [-5.982, 0.033, 12.922], [-1.468, -2.591, 12.898], [-2.968, 0.013, 12.961], [0.021, -0.003, 12.87], [-12.073, -7.663, 15.114], [-15.601, -9.209, 15.106], [-17.834, -12.483, 15.092], [-17.6, -16.892, 15.178], [-19.819, -9.064, 15.123], [-20.917, -13.904, 15.125], [-14.086, -4.07, 15.122], [-13.273, -9.554, 17.088], [-17.733, -10.188, 16.892], [-18.619, -14.562, 17.044], [-12.106, -5.353, 16.88], [-14.973, -13.669, 15.13], [-22.93, -15.156, 17.041], [-16.473, -6.115, 15.134], [-9.973, -6.456, 19.094], [-14.235, -7.194, 19.094], [-15.301, -11.254, 19.094], [-16.366, -15.314, 19.094], [-18.497, -7.932, 19.094], [-19.563, -11.992, 19.094], [-20.628, -16.053, 19.094], [-11.749, -8.055, 20.605], [-16.011, -8.794, 20.605], [-17.076, -12.854, 20.605], [-18.142, -16.914, 20.605], [-20.273, -9.532, 20.605], [-21.339, -13.592, 20.605], [-14.946, -4.733, 20.605], [-13.525, -9.655, 22.876], [-17.787, -10.393, 22.876], [-18.852, -14.453, 22.876], [-12.459, -5.595, 22.876], [-14.59, -13.715, 22.876], [-23.114, -15.191, 22.876], [-16.721, -6.333, 22.876], [-9.973, -6.456, 24.386], [-14.235, -7.194, 24.386], [-15.301, -11.254, 24.386], [-16.366, -15.314, 24.386], [-18.497, -7.932, 24.386], [-19.563, -11.992, 24.386], [-20.628, -16.053, 24.386]]}, "structure_relaxed_by_DFT": {"cell_angstrom": [[-7.459, 2.584, 0.0], [-7.459, -12.919, 0.0], [0.0, 0.0, 29.886]], "elements": ["B", "B", "B", "B", "B", "B", "B", "B", "B", "B", "B", "B", "B", "B", "B", "B", "B", "B", "B", "B", "B", "B", "B", "B", "B", "B", "B", "B", "B", "B", "V", "V", "V", "V", "V", "V", "V", "V", "V", "V", "V", "V", "V", "V", "V", "B", "B", "B", "B", "B", "B", "B", "B", "B", "B", "B", "B", "B", "B", "B", "B", "B", "B", "B", "B", "B", "B", "B", "B", "B", "B", "B", "B", "B", "B", "V", "V", "V", "V", "V", "V", "V", "V", "V", "V", "V", "V", "V", "V", "V", "B", "B", "B", "B", "B", "B", "B", "B", "B", "B", "B", "B", "B", "B", "B", "B", "B", "B", "B", "B", "B", "B", "B", "B", "B", "B", "B", "B", "B", "B", "V", "V", "V", "V", "V", "V", "V", "V", "V", "V", "V", "V", "V", "V", "V", "Sb", "Sb", "Sb", "Sb", "Sb", "Sb", "Sb", "Sb", "Sb", "Sb", "Sb", "Sb", "Sb", "Sb", "Sb", "Sb", "Sb", "Sb", "Sb", "Sb", "Sb", "Sb", "Sb", "Sb", "Sb", "Sb", "Sb", "Sb", "Sb", "Sb", "Sb", "Sb", "Sb", "Sb", "Sb", "Sb", "Sb", "Sb", "Sb", "Sb", "Sb", "Sb"], "positions_angstrom": [[-11.934, -8.612, 5.5], [-8.95, -8.612, 5.5], [-10.442, -6.028, 5.5], [-5.967, -8.612, 5.5], [-7.458, -6.028, 5.5], [-8.95, -3.444, 5.5], [-4.475, -6.028, 5.5], [-5.967, -3.444, 5.5], [-7.458, -0.861, 5.5], [-2.983, -3.444, 5.5], [-4.475, -0.861, 5.5], [-5.967, 1.723, 5.5], [-1.492, -0.861, 5.5], [-10.442, -11.196, 5.5], [-7.458, -11.196, 5.5], [-10.442, -9.473, 5.5], [-7.458, -9.473, 5.5], [-8.95, -6.889, 5.5], [-11.934, -6.889, 5.5], [-5.967, -6.889, 5.5], [-7.458, -4.306, 5.5], [-10.442, -4.306, 5.5], [-4.475, -4.306, 5.5], [-5.967, -1.722, 5.5], [-8.95, -1.722, 5.5], [-2.983, -1.722, 5.5], [-4.475, 0.862, 5.5], [-7.458, 0.862, 5.5], [-8.95, -12.057, 5.5], [-13.425, -9.473, 5.5], [-11.934, -10.335, 7.028], [-8.95, -10.335, 7.028], [-10.442, -7.751, 7.028], [-5.967, -10.335, 7.028], [-7.459, -7.751, 7.028], [-8.95, -5.167, 7.028], [-4.475, -7.751, 7.028], [-5.967, -5.167, 7.028], [-7.459, -2.584, 7.028], [-2.984, -5.167, 7.028], [-4.475, -2.584, 7.028], [-5.967, 0.0, 7.028], [-1.492, -2.584, 7.028], [-2.984, 0.0, 7.028], [-7.459, -12.918, 7.028], [-11.934, -8.612, 8.507], [-8.95, -8.612, 8.507], [-10.442, -6.029, 8.507], [-5.967, -8.612, 8.507], [-7.459, -6.029, 8.507], [-8.95, -3.445, 8.507], [-4.475, -6.029, 8.507], [-5.967, -3.445, 8.507], [-7.459, -0.861, 8.507], [-2.983, -3.445, 8.507], [-4.475, -0.861, 8.507], [-5.967, 1.722, 8.507], [-1.492, -0.861, 8.507], [-10.442, -11.196, 8.507], [-7.459, -11.196, 8.507], [-10.442, -9.474, 8.507], [-7.459, -9.474, 8.507], [-8.95, -6.89, 8.507], [-11.934, -6.89, 8.507], [-5.967, -6.89, 8.507], [-7.459, -4.306, 8.507], [-10.442, -4.306, 8.507], [-4.475, -4.306, 8.507], [-5.967, -1.722, 8.507], [-8.95, -1.722, 8.507], [-2.983, -1.722, 8.507], [-4.475, 0.861, 8.507], [-7.459, 0.861, 8.507], [-8.95, -12.057, 8.507], [-13.425, -9.474, 8.507], [-11.929, -10.336, 10.004], [-8.956, -10.339, 10.003], [-10.448, -7.745, 10.009], [-5.967, -10.329, 10.002], [-7.457, -7.75, 10.006], [-8.954, -5.163, 10.017], [-4.477, -7.75, 10.018], [-5.967, -5.172, 10.01], [-7.46, -2.586, 10.013], [-2.983, -5.172, 10.014], [-4.477, -2.58, 10.011], [-5.96, -0.001, 10.007], [-1.493, -2.584, 10.004], [-2.984, 0.002, 10.011], [-0.004, -0.003, 9.999], [-11.937, -8.603, 11.527], [-8.96, -8.614, 11.52], [-10.447, -6.024, 11.58], [-5.971, -8.61, 11.565], [-7.461, -6.031, 11.541], [-8.949, -3.444, 11.572], [-4.475, -6.032, 11.573], [-5.971, -3.443, 11.533], [-7.454, -0.862, 11.526], [-2.985, -3.44, 11.544], [-4.472, -0.856, 11.57], [-5.958, 1.72, 11.524], [-1.495, -0.86, 11.554], [-10.441, -11.195, 11.568], [-7.466, -11.201, 11.513], [-10.443, -9.471, 11.545], [-7.468, -9.474, 11.527], [-8.958, -6.888, 11.549], [-11.938, -6.883, 11.55], [-5.969, -6.893, 11.552], [-7.46, -4.304, 11.563], [-10.446, -4.306, 11.567], [-4.479, -4.304, 11.553], [-5.966, -1.718, 11.553], [-8.948, -1.723, 11.553], [-2.985, -1.717, 11.547], [-4.468, 0.863, 11.544], [-7.455, 0.858, 11.526], [-8.954, -12.061, 11.542], [-13.426, -9.473, 11.531], [-11.94, -10.322, 12.894], [-8.924, -10.326, 12.914], [-10.447, -7.768, 12.928], [-5.986, -10.346, 12.881], [-7.5, -7.765, 12.907], [-8.951, -5.173, 12.922], [-4.48, -7.755, 12.972], [-5.978, -5.167, 12.918], [-7.44, -2.555, 12.947], [-2.98, -5.157, 12.91], [-4.48, -2.589, 12.918], [-5.98, 0.026, 12.921], [-1.469, -2.593, 12.903], [-2.985, 0.006, 12.95], [0.008, -0.006, 12.872], [-12.094, -7.666, 15.094], [-15.565, -9.192, 15.098], [-17.867, -12.512, 15.054], [-17.558, -16.882, 15.148], [-19.858, -9.08, 15.106], [-20.892, -13.927, 15.1], [-14.065, -4.082, 15.088], [-13.311, -9.565, 17.026], [-17.734, -10.193, 16.742], [-18.637, -14.476, 17.068], [-12.089, -5.316, 16.797], [-14.959, -13.682, 15.114], [-22.888, -15.178, 17.003], [-16.481, -6.094, 15.114], [-9.966, -6.467, 19.004], [-14.228, -7.205, 19.004], [-15.294, -11.265, 19.004], [-16.359, -15.326, 19.004], [-18.49, -7.944, 19.004], [-19.556, -12.004, 19.004], [-20.621, -16.064, 19.004], [-11.742, -8.066, 20.514], [-16.004, -8.805, 20.514], [-17.07, -12.865, 20.514], [-18.135, -16.925, 20.514], [-20.266, -9.543, 20.514], [-21.332, -13.603, 20.514], [-14.938, -4.744, 20.514], [-13.518, -9.666, 22.785], [-17.78, -10.404, 22.785], [-18.845, -14.464, 22.785], [-12.452, -5.606, 22.785], [-14.583, -13.726, 22.785], [-23.107, -15.202, 22.785], [-16.714, -6.344, 22.785], [-9.966, -6.467, 24.295], [-14.228, -7.205, 24.295], [-15.294, -11.265, 24.295], [-16.359, -15.326, 24.295], [-18.49, -7.944, 24.295], [-19.556, -12.004, 24.295], [-20.621, -16.064, 24.295]]}, "work_of_adhesion_is_capped": "The calculated work to part is larger than the metal's own work of cohesion, so the work of adhesion is the latter. The work to part is the interface's, and a margin of under about 0.1 J/m² doesn't settle which would break first.", "notes_on_the_results": {"warnings": ["The first layer's atoms have moved sideways against one another by 0.7 Å in rms, so that layer has turned or rearranged under the rest of the film, and the results are for that structure. In PET-MAD this placing takes 2.62 J/m² to part, against a median of 2.62 for all 16.", "In every placing that PET-MAD tried, some atom left its layer, so this interface is not abrupt."]}, "run_times": ["search of a film's placings with PET-MAD (177 atoms): 207 s on 16 vCPUs (AMD EPYC).", "r²SCAN+rVV10 relaxation of a slab, 6 runs (42 to 177 atoms): 29 to 513 s each on 16 vCPUs (AMD EPYC, Intel Xeon)."]}